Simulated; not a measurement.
{"formula": "CsK2Bi", "space_group": "Fm-3m", "property": "spin–orbit splittings at the band edges", "method": {"name": "r²SCAN with spin–orbit coupling", "program": "dft", "known_error": "In our tests on 11 semiconductors with no atom heavier than tellurium, r²SCAN's split-off energies were typically 5% under the measured ones (in Carrier and Wei, arXiv:cond-mat/0403409), while its gaps are usually too narrow, and its spin splittings have had only one test against measurement (Sakano et al., arXiv:1205.3005)."}, "notes": ["The bands, and so the gap, were made self-consistent with spin–orbit coupling, with no atom moved.", "The crystal has an inversion, which with time reversal keeps every level twofold, so no band's spins are split.", "The remaining notes are on the crystal's structure and ground state.", "The ground state's two gaps alone don't show whether spin–orbit coupling has inverted the bands.", "Without spin–orbit coupling, the gap in r²SCAN+rVV10 of a compound of Pb, Bi or Po can be far wider than the real one, as it is in PbTe and Bi₂Te₃.", "With spin–orbit coupling a gap in r²SCAN+rVV10 is usually too narrow, unless the bands are inverted, so it needn't be nearer the real one than the gap without."], "caution": "Some of these results are doubtful; see the notes after them.", "structure": {"cell": {"a": 8.688}, "sites": [["Cs", "4a", 0, 0, 0], ["K", "8c", 0.25, 0.25, 0.25], ["Bi", "4b", 0.5, 0.5, 0.5]], "relaxed_in": "r²SCAN+rVV10", "starting_structure": "a calculated one from the Open Quantum Materials Database"}, "values": {"r²SCAN_gap_without_the_coupling_eV": 1.1, "r²SCAN_gap_with_the_coupling_eV": 0.68, "valence_top_at": "Γ", "conduction_bottom_at": "Γ", "valence_split_off_energy_eV": 1.51, "valence_spin_splitting_meV": 0, "valence_spin_splitting_coefficient_α_eV_Å": 0, "conduction_spin_splitting_meV": 0, "conduction_spin_splitting_coefficient_α_eV_Å": 0}, "ground_state": {"method": "r²SCAN+rVV10", "program": "dft", "energy_above_hull_meV_per_atom": 0, "magnetic_order": "none"}, "notes_on_the_results": {"notes": ["In so narrow a gap the coupling may have inverted the bands, which this calculation doesn't check.", "Without the coupling, the valence edge at Γ is a threefold level. With it, the edge there is fourfold, counting spins, and a twofold level lies 1.51 eV lower, which is the split-off energy.", "Without the coupling, the conduction edge isn't a threefold level that lies clear of the other bands, so it gets no split-off energy."]}, "run_times": {"this_property": ["r²SCAN single point, 2 runs (4 atoms): 4 s (4×4×4 k-mesh) and 5 s (6×6×6 k-mesh) on 4 vCPUs (AMD EPYC).", "r²SCAN single point with band energies, 2 runs (4 atoms, 4×4×4 k-mesh): 5 s (bands at 2 k-points) and 6 s (bands at 32 k-points) on 4 vCPUs (AMD EPYC).", "r²SCAN+SOC single point with band energies (4 atoms, 4×4×4 k-mesh, with a search for the band edges over many further k-points): 5 s on 16 vCPUs (AMD EPYC).", "Together these used 2.7 vCPU-minutes."]}}